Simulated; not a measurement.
{"formula": "Mg2CuAuAs2", "space_group": "Pm", "property": "Bader charges", "method": {"name": "r²SCAN, with Bader's analysis of the density", "program": "our DFT code", "known_error": "In our tests on over 100 crystals, our DFT code's and VASP's mean charges of an element differed by 0.01 e in the median, and by about 0.3 e at most, in perchlorates, where our DFT code's match a calculation with all the electrons."}, "notes": ["Sites are numbered by element in the order of the structure's list, and are given only where an element's atoms differ by 0.05 e or more.", "A Bader charge is not an oxidation state: in a salt it's usually smaller, and in an alloy it also counts how the atoms share the space.", "Our own script averages the atoms' charges, and gives any maximum of the density on a bond between two like atoms of a non-metal or metalloid to those atoms.", "Electrons between the atoms, as in an electride, count as an atom's unless the density has a maximum there.", "The values leave out spin–orbit coupling."], "caution": "The crystal's structure or ground state is in some doubt; see the notes after the results.", "values": {"mean_charges_e": {"Mg": 1.64, "Cu": -0.44, "Au": -1.14, "As": -0.85}, "charges_of_unlike_sites_e": {"As1": -0.69, "As2": -1.05, "As3": -0.84, "As4": -0.86, "As5": -1.0, "As6": -0.84, "As7": -0.5, "As8": -1.04}, "mean_basin_volumes_Å3": {"Mg": 6.1, "Cu": 17.3, "Au": 27.4, "As": 27.1}}, "structure": {"cell": {"a": 7.443, "b": 4.268, "c": 14.188, "beta": 99.59}, "sites": [["Mg", "1a", 0, 0, 0], ["Mg", "1a", 0.241, 0, 0.7511], ["Mg", "1a", 0.4848, 0, 0.5008], ["Mg", "1a", 0.7431, 0, 0.2444], ["Mg", "1b", -0.0039, 0.5, 0.5029], ["Mg", "1b", 0.2399, 0.5, 0.242], ["Mg", "1b", 0.5007, 0.5, 0.0021], ["Mg", "1b", 0.757, 0.5, 0.7561], ["Cu", "1a", 0.1776, 0, 0.5656], ["Cu", "1a", 0.6882, 0, 0.0588], ["Cu", "1a", 0.9371, 0, 0.8163], ["Cu", "1b", 0.1832, 0.5, 0.0563], ["Au", "1a", 0.4281, 0, 0.309], ["Au", "1b", 0.4343, 0.5, 0.8134], ["Au", "1b", 0.6806, 0.5, 0.5667], ["Au", "1b", 0.9329, 0.5, 0.3117], ["As", "1a", 0.1218, 0, 0.3861], ["As", "1a", 0.3683, 0, 0.113], ["As", "1a", 0.6413, 0, 0.8805], ["As", "1a", 0.8877, 0, 0.6359], ["As", "1b", 0.1089, 0.5, 0.8782], ["As", "1b", 0.3501, 0.5, 0.6211], ["As", "1b", 0.6188, 0.5, 0.3754], ["As", "1b", 0.8705, 0.5, 0.1164]], "relaxed_in": "r²SCAN", "starting_structure": "a calculated one from the Open Quantum Materials Database"}, "ground_state": {"method": "r²SCAN", "program": "our DFT code", "energy_above_hull_meV_per_atom": 61, "magnetic_order": "none"}, "notes_on_the_results": {"notes": ["The remaining notes are on the crystal's structure and ground state.", "The ground state's bands, in r²SCAN, touch or overlap only slightly, and that functional can close a real gap."]}, "run_times": {"this_property": ["Our DFT code, r²SCAN single point with Bader charges (24 atoms, 216 k-points): 87 s on 16 vCPUs (AMD EPYC)."]}}